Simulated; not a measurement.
{"kind": "the pinning of a ferroelectric domain wall by a point defect", "material": "AlN", "phase": "wurtzite (P6₃mc), whose non-polar parent has flat hexagonal layers. That phase is assumed, and needn't be the stable one, nor switch in practice", "condition": "a bulk crystal strained across its polar axis, by −2% in both directions, with c relaxed, as in a film", "wall": "180° wall on (21-30), an IDB* with a kink every 2½ cells, whose step moves those kinks", "defect": "Y in place of Al, neutral", "site": "at (0.333, 0.667, 0) of the non-polar parent's cell", "method": "Plane-wave PAW DFT at 0 K, with no applied field and no zero-point energy, in our DFT code, whose builds are named with the runs below. The main method is r²SCAN+rVV10, on whose forces the structures were relaxed. The periodic cell has 216 sites and two walls, and is 27 Å long. Its vectors are held at the clean cell's, midway through a step. The defect repeats every 8.0 Å along the wall, one to 81 Å², and every energy is for that area. One wall was put at 8 places, 1.0 Å apart. At each, the defect began on its own site, wherever the switching had carried that, and its diffusion wasn't searched. Deep in a domain the defect lies 8.3 Å or more from either wall. Each time DFT relaxed it, the learned potential PET-MAD then relaxed 11 shaken copies, and DFT tried the lowest other forms that it found, and those from the wall's other places, if any. A wall's stated distance leaves out any slide or lean of under a fifth of a step. At its lowest place, the host's moves and any empty site count from a clean cell whose wall lies only about there, which can shift them by 0.1 Å or more. A climbing elastic band joins each place to the next. It began on the clean wall's path, and on another too where PET-MAD found a lower one from other orders of the moving rows. The values in r²SCAN, PBEsol, LDA and HSE06 are single points on the main method's structures, stretched to each one's own lattice, which tend to agree better than separate relaxations would. Our DFT code's energies are on a shifted 2×2×1 k-mesh, at a cutoff of 540 eV (510 in HSE06). Its search for lower electronic states was on for each of those points, which were closed shells, without spin.", "numerical_checks": "For 55 cases in AlN, GaN and ZnO, a cell of 1.5 or 2 times the area, with longer columns, changed 54 bindings by 0.012 eV on average (7% of their mean size, and 0.15 eV at most, though some under 0.04 eV rose by half or more), and one by 0.22 eV, or 46% (GaN's N vacancy with a charge of +3, which took another form in the wider cell). But the barrier through the defect, less the clean wall's, fell in 46 of the 47 that have one, on average by about 100% of its mean size, and in nine enough to change its sign. For three defects in PbTiO₃, at 2.25 times the area, those two changes were 27% and 87%. For six at HfO₂'s Pbca wall, at twice the area, they were 7% and 104%, and for a charged vacancy the second changed sign. At another of HfO₂'s (010) walls three bindings fell by 8 to 38%, most for a charged vacancy that had held the wall partway through a step. So barriers, and such bindings, hold only for the cell that is named. Other walls of fluorites, and the niobates, hadn't been compared so. In 16 cases VASP's bindings on the same structures differed by 4% on average. Three times as many shaken copies changed none of 15 defects in AlN, HfO₂ and PbTiO₃ by over 1 meV, but shakes can miss a lower form altogether. Only fluorites can have had such starts, and the method says if they did. ", "series": ["The 180° wall on (21-30), an IDB* with a kink every 2½ cells, whose step moves those kinks, in AlN, a bulk crystal strained across its polar axis, by −2% in both directions, with c relaxed, as in a film, with a defect at (0.333, 0.667, 0) of the non-polar parent's cell, in a supercell of 216 sites, changing the defect", "The 180° wall on (21-30), an IDB* with a kink every 2½ cells, whose step moves those kinks, in AlN, with Y in place of Al, neutral, at (0.333, 0.667, 0) of the non-polar parent's cell, changing the biaxial strain"], "lab_check": "No measured barrier or binding energy was found, nor any directly measured wall energy, so those are unchecked. The main method met five of six marks on walls' structure and gap, which were set beforehand. At GaN's (10-10) wall one domain's Ga layers lie 7.5 pm along c from the other's N layers, against a measured 8 ± 1 (7% less), and the wall expands by 4.7 pm, against 0 ± 4, which is the miss (1.7% of the planes' spacing; Labat et al., doi:10.1021/acsnano.5b03857). That plane is lower than (11-20), as is seen. The gap there is unchanged within 0.4%, where luminescence suggests a fall of 0.55% (arXiv:1607.04036). That met its mark only barely, so small changes of a gap shouldn't be trusted. In GaN with 31% Sc, the steps between facing columns are 2% larger for the metals, and 15% smaller for N, than those imaged in a film that its authors modelled at that share (arXiv:2312.08645).", "doubts": ["Some of these results are doubtful; see the notes after them."], "frame": "The wall lies in the xy plane, with the domain A above it and B below, and a step moves it upwards, so that B grows. From the non-polar parent, A's cations are shifted against its anions towards +x, and B's towards −x, and at a 90° wall both towards +z as well. A row is a line of atoms along x.", "meanings": "The binding energy is how far the lowest of the wall's places lies below the defect deep in the domain that it prefers. It's about zero or negative for a defect that repels the wall. The highest climb is the largest rise from any place to a later one as the wall passes, where steps beyond those calculated are taken to have the clean barrier.", "binding_energy_eV": {"r²SCAN+rVV10": 0.078, "r²SCAN": 0.078, "PBEsol": 0.062, "LDA": 0.066, "HSE06": 0.071}, "energy_deep_in_B_less_that_deep_in_A_eV": {"r²SCAN+rVV10": 0.0, "r²SCAN": 0.0, "PBEsol": 0.0, "LDA": 0.0, "HSE06": 0.0}, "clean_wall's_barrier_eV": {"r²SCAN+rVV10": 1.251, "r²SCAN": 1.248, "PBEsol": 1.161, "LDA": 1.209, "HSE06": 1.235}, "barrier_of_the_step_through_the_defect_upwards_and_downwards_eV": {"r²SCAN+rVV10": [0.997, 1.045], "r²SCAN": [1.005, 1.052], "PBEsol": [0.921, 0.965], "LDA": [0.956, 1.001], "HSE06": [0.991, 1.038]}, "highest_climb_to_pass_the_defect_upwards_and_downwards_eV": {"r²SCAN+rVV10": [1.516, 1.476], "r²SCAN": [1.515, 1.475], "PBEsol": [1.374, 1.343], "LDA": [1.43, 1.397], "HSE06": [1.478, 1.442]}, "agreement": "The methods agree on the sign of the defect's binding energy to the wall, and span 21% of the largest value. The methods agree on the sign of the barrier of the step through the defect, as the mean of its two directions, less the clean wall's, and span 5% of the largest value. The methods agree on the sign of the highest climb to pass the defect, in the harder direction, less the clean wall's barrier, and span 20% of the largest value.", "as_the_wall_passes": {"states": ["defect deep in A", "wall 3.3 Å below the defect", "top of band 1", "wall 2.3 Å below the defect", "top of band 2", "wall 1.3 Å below the defect", "top of band 3", "wall 0.3 Å below the defect", "top of band 4", "wall 0.7 Å above the defect", "top of band 5", "wall 1.7 Å above the defect", "top of band 6", "wall 2.7 Å above the defect", "top of band 7", "wall 3.7 Å above the defect", "defect deep in B"], "energies_eV": {"r²SCAN+rVV10": [0.0, -0.078, 1.214, 0.073, 1.439, 0.057, 1.307, 0.132, 1.13, 0.085, 1.395, 0.095, 1.38, 0.105, 1.31, -0.038, 0.0], "r²SCAN": [0.0, -0.078, 1.208, 0.07, 1.438, 0.065, 1.312, 0.141, 1.146, 0.095, 1.393, 0.093, 1.375, 0.103, 1.306, -0.038, 0.0], "PBEsol": [0.0, -0.062, 1.135, 0.062, 1.312, 0.028, 1.187, 0.089, 1.009, 0.045, 1.261, 0.076, 1.277, 0.088, 1.207, -0.031, 0.0], "LDA": [0.0, -0.066, 1.181, 0.067, 1.364, 0.031, 1.237, 0.094, 1.05, 0.049, 1.316, 0.082, 1.328, 0.093, 1.258, -0.032, 0.0], "HSE06": [0.0, -0.071, 1.196, 0.065, 1.407, 0.04, 1.274, 0.111, 1.102, 0.064, 1.356, 0.084, 1.359, 0.095, 1.284, -0.035, 0.0]}}, "in_r²SCAN+rVV10": {"clean_wall_energy_mJ_per_m2": 322, "single_domain": {"lattice_Å": {"a": 3.042, "c": 5.026}, "tensile_stress_GPa": {"a": -10.6, "c": 0.0}, "change_of_polarisation_as_the_wall_passes_by_Berry_phases_µC_per_cm2": 289.3}, "deep_in_A": {"Y in place of Al": {"distances_to_the_nearest_counter_ions_Å": [2.14, 2.14, 2.14, 2.19, 3.05], "Bader_charge": 1.95}, "furthest_move_of_a_host_atom": "N, by 0.30 Å"}, "deep_in_B": {"Y in place of Al": {"distances_to_the_nearest_counter_ions_Å": [2.14, 2.14, 2.14, 2.19, 3.05], "Bader_charge": 1.95}, "furthest_move_of_a_host_atom": "N, by 0.29 Å"}, "at_the_lowest_of_the_wall's_places": {"Y in place of Al": {"distances_to_the_nearest_counter_ions_Å": [2.14, 2.14, 2.15, 2.19, 3.04], "Bader_charge": 1.95}, "furthest_move_of_a_host_atom": "N, by 0.33 Å"}}, "from_the_last_filled_level_to_the_first_empty_one_on_the_k-mesh_deep_in_A_deep_in_B_and_at_the_lowest_place_eV": {"r²SCAN+rVV10": [5.6, 5.61, 5.62], "HSE06": [6.41, 6.42, 6.42], "with_the_walls_and_no_defect": {"r²SCAN+rVV10": 5.92, "HSE06": 6.68}}, "structure_in_r²SCAN+rVV10": {"about": "The atoms within 3.9 Å of the defect at the lowest of the wall's places, in Å from it.", "atoms": ["Y 0.000 0.000 0.000", "N -0.697 -1.286 1.559", "N -0.693 1.983 0.416", "N -0.724 -0.639 -1.926", "N 2.185 0.010 0.028", "N -3.044 0.008 0.026", "Al -0.003 -2.295 -2.015", "Al 0.000 0.605 -3.029", "Al 0.009 -2.910 1.087", "Al 0.017 2.960 -0.972", "Al -2.545 -0.583 -1.708", "Al 0.018 2.338 2.073", "Al -2.541 1.790 0.383", "Al -2.543 -1.175 1.410", "Al 2.617 -0.576 -1.670", "Al 0.017 -0.602 3.101", "Al 2.613 -1.155 1.383", "Al 2.615 1.761 0.373", "N -0.597 -3.365 -0.638", "N -0.584 2.294 -2.599", "N 1.919 -2.267 -1.945", "N 1.912 0.579 -2.942", "N 1.904 2.889 -0.954", "N 1.909 -2.858 1.041", "N -0.591 1.142 3.370", "N 1.916 2.302 2.023", "N 1.916 -0.577 3.025"]}, "notes_on_the_results": {"doubts": ["The lowest place is at an end of the range, so a deeper one may lie beyond it."]}, "run_times": ["r²SCAN+rVV10 relaxation of the unit cell in our DFT code, with starts or steps proposed by the learned potential PET-MAD, and its Berry phases, 2 runs (4 atoms): 26 to 32 s each on 8 vCPUs (AMD EPYC).", "r²SCAN+rVV10 relaxations and elastic bands of a clean wall in our DFT code, with starts or steps proposed by the learned potential PET-MAD (108 atoms): 1,051 s on 8 vCPUs (AMD EPYC).", "r²SCAN+rVV10 single points in our DFT code, with a search for lower electronic states (108 atoms): 88 s on 8 vCPUs (AMD EPYC).", "r²SCAN+rVV10 relaxations and elastic bands of the clean wall in the defect's cell, in our DFT code, with starts or steps proposed by the learned potential PET-MAD (216 atoms): 2,260 s on 16 vCPUs (AMD EPYC).", "r²SCAN+rVV10 relaxations of the defect with the wall at one place, in our DFT code, with starts or steps proposed by the learned potential PET-MAD, 10 runs (216 atoms): 148 to 256 s each on 16 vCPUs (AMD EPYC, Intel Xeon).", "r²SCAN+rVV10 relaxations in our DFT code, where the defect's forms at the wall's places differed, from each other's: 6 s on 16 vCPUs (AMD EPYC).", "r²SCAN+rVV10 elastic bands of one step of the wall, in our DFT code, with starts or steps proposed by the learned potential PET-MAD, 7 runs (216 atoms): 615 to 3,405 s each on 16 vCPUs (AMD EPYC, Intel Xeon).", "r²SCAN+rVV10 single points in our DFT code, with a search for lower electronic states, 2 runs (216 atoms): 240 to 1,933 s each on 16 vCPUs (AMD EPYC, Intel Xeon).", "r²SCAN relaxation of the unit cell in our DFT code, with starts or steps proposed by the learned potential PET-MAD, and its Berry phases, 2 runs (4 atoms): 22 to 27 s each on 8 vCPUs (AMD EPYC).", "r²SCAN single points in our DFT code, with a search for lower electronic states, 2 runs (216 atoms): 301 to 1,717 s each on 16 vCPUs (Intel Xeon).", "PBEsol relaxation of the unit cell in our DFT code, with starts or steps proposed by the learned potential PET-MAD, and its Berry phases, 2 runs (4 atoms): 20 to 27 s each on 8 vCPUs (AMD EPYC).", "PBEsol single points in our DFT code, with a search for lower electronic states, 2 runs (216 atoms): 172 to 1,042 s each on 16 vCPUs (AMD EPYC, Intel Xeon).", "LDA relaxation of the unit cell in our DFT code, with starts or steps proposed by the learned potential PET-MAD, and its Berry phases, 2 runs (4 atoms): 17 to 25 s each on 8 vCPUs (AMD EPYC).", "LDA single points in our DFT code, with a search for lower electronic states, 2 runs (216 atoms): 346 to 594 s each on 16 vCPUs (AMD EPYC, Intel Xeon).", "HSE06 relaxation of the unit cell in our DFT code, with starts or steps proposed by the learned potential PET-MAD, 2 runs (4 atoms): 19 to 24 s each on 8 vCPUs (AMD EPYC).", "HSE06 single points in our DFT code, with a search for lower electronic states (216 atoms): 5,273 s on 16 vCPUs (Intel Xeon).", "HSE06 single points in our DFT code, with a search for lower electronic states (216 atoms): 182 s on one H100."]}